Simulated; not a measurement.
{"formula": "YNi4Cd", "space_group": "F-43m", "property": "magnetic ground state among collinear orders", "method": {"name": "r²SCAN", "program": "dft", "known_error": "On metals of V to Ni other than oxides and halides in our tests, it told rightly whether a magnet has a net moment or is an antiferromagnet in 82 of 96, made strong magnets' net moments 14% too large on average, and gave moments to 13 of 22 that have no magnetic order. Its competing phases and elements may have used one too. Put on one zero, their energies agreed within 0.13 meV per atom in nine of ten, but about one magnetic run in fifty ended in another state."}, "notes": ["The moments are spins alone, and a site's is that within a sphere whose radius is about 0.4 of its atom's shortest bond.", "Moments that are too large can reverse the polarisation's sign, as they do in iron.", "In our tests r²SCAN made most magnetic metals' net moments too large, a few by over half. A weak moment can be several times too large, and even a large one may not be real."], "caution": "Some of these results are doubtful; see the notes after them.", "structure": {"cell": {"a": 6.97}, "sites": [["Y", "4a", 0, 0, 0], ["Ni", "16e", 0.6238, 0.6238, 0.6238], ["Cd", "4c", 0.25, 0.25, 0.25]], "relaxed_in": "r²SCAN", "starting_structure": "a calculated one from the Open Quantum Materials Database"}, "values": {"magnetic_order": "ferromagnetic", "kind_of_order_is_decided_in_this_method": false, "net_moment_μB_per_formula_unit": 0.62, "magnetisation_T": 0.086, "site_moments_μB": {"Y": -0.05, "Ni": 0.21}, "spin_polarisation_at_fermi_level_percent": -32, "list_of_orders": [{"order": "parallel spins", "energy_meV_per_magnetic_atom": 0}, {"order": "no moments", "energy_meV_per_magnetic_atom": 9.3}]}, "ground_state": {"method": "r²SCAN", "program": "dft", "energy_above_hull_meV_per_atom": 0}, "notes_on_the_results": {"notes": ["By their coarse meshes of k-points, the list's energies can be several meV off.", "The polarisation is averaged over about 0.1 eV, and is negative since it favours the minority spin.", "The magnetic order is undecided, since the lowest states are too close to rank with confidence. One of them has no moments, and the values are for another. DFT often gives a metal weak moments that the real one lacks, so this one's may not be real.", "This is the lowest state found from eight collinear starts. The list's distances and energies, per Ni, are from rougher runs with fewer k-points, on the structure relaxed from parallel spins. With the full k-points, and relaxed only where that promised a gain, the best other state lies 1.8 meV per Ni higher."]}}